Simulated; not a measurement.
{"formula": "IrPd2Al8", "space_group": "C2/m", "property": "Bader charges", "method": {"name": "r²SCAN, with Bader's analysis of the density", "program": "our DFT code", "known_error": "In our tests on over 100 crystals, our DFT code's and VASP's mean charges of an element differed by 0.01 e in the median, and by about 0.3 e at most, in perchlorates, where our DFT code's match a calculation with all the electrons."}, "notes": ["Sites are numbered by element in the order of the structure's list, and are given only where an element's atoms differ by 0.05 e or more.", "A Bader charge is not an oxidation state: in a salt it's usually smaller, and in an alloy it also counts how the atoms share the space.", "Our own script averages the atoms' charges, and gives any maximum of the density on a bond between two like atoms of a non-metal or metalloid to those atoms.", "Electrons between the atoms, as in an electride, count as an atom's unless the density has a maximum there.", "The values leave out spin–orbit coupling."], "structure": {"cell": {"a": 17.002, "b": 4.31, "c": 4.963, "beta": 107.09}, "sites": [["Ir", "2a", 0, 0, 0], ["Pd", "4i", 0.3157, 0, 0.4063], ["Al", "4i", 0.0834, 0, 0.6642], ["Al", "4i", 0.152, 0, 0.2481], ["Al", "4i", 0.2549, 0, 0.8436], ["Al", "4i", 0.4655, 0, 0.7234]], "relaxed_in": "r²SCAN", "starting_structure": "a calculated one from the Alexandria database"}, "values": {"mean_charges_e": {"Ir": -5.17, "Pd": -2.82, "Al": 1.35}, "charges_of_unlike_sites_e": {"Al1": 1.25, "Al2": 1.48, "Al3": 1.22, "Al4": 1.45}, "mean_basin_volumes_Å3": {"Ir": 39.7, "Pd": 28.2, "Al": 9.7}}, "ground_state": {"method": "r²SCAN", "program": "our DFT code", "energy_above_hull_meV_per_atom": 69, "magnetic_order": "none"}, "run_times": {"this_property": ["Our DFT code, r²SCAN single point with Bader charges (11 atoms, 480 k-points): 14 s on 16 vCPUs (AMD EPYC)."]}}